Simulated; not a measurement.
{"formula": "CaMg2As2", "space_group": "P-3m1", "property": "quasiparticle band gap", "method": {"name": "G₀W₀ from r²SCAN, without phonons or spin–orbit coupling, but for the values that name the coupling", "program": "dft", "known_error": "In our tests on 44 semiconductors without heavy atoms, none an oxide, G₀W₀ from r²SCAN missed the measured band gap by 0.15 eV on average, and was more often too wide."}, "notes": ["For the gap with spin–orbit coupling, each band edge is moved as the coupling moves it in r²SCAN.", "The DFT code gives the quasiparticle levels, and our own scripts extrapolate them in plane waves and k-points and interpolate them onto a denser mesh of k-points."], "structure": {"cell": {"a": 4.347, "c": 7.117}, "sites": [["Ca", "1a", 0, 0, 0], ["Mg", "2d", "1/3", "2/3", 0.3662], ["As", "2d", "1/3", "2/3", 0.7492]], "relaxed_in": "r²SCAN", "starting_structure": "a measured one from the Crystallography Open Database"}, "values": {"band_gap_eV": 2.49, "gap_type": "indirect", "valence_top_at": "Γ", "conduction_bottom_at": "M", "least_direct_gap_eV": 2.87, "least_direct_gap_at": "Γ", "numerical_error_eV": 0.06, "quasiparticle_weight_at_valence_top": 0.77, "quasiparticle_weight_at_conduction_bottom": 0.79, "gap_between_the_same_states_in_r²SCAN_eV": 1.67, "gap_between_the_same_states_with_bare_exchange_eV": 7.0, "band_gap_with_spin_orbit_eV": 2.43, "least_direct_gap_with_spin_orbit_eV": 2.81}, "ground_state": {"method": "r²SCAN", "program": "dft", "energy_above_hull_meV_per_atom": 0, "band_gap_eV": 1.67, "magnetic_order": "none"}, "notes_on_the_results": {"notes": ["On 72 k-points, with the screening and the empty bands cut off at 100 eV, G₀W₀'s gap is an unconverged 2.30 eV. Extrapolating the mesh, from 32 and 72 points, changes that by +0.04 eV. Extrapolating the basis, by runs with harder PAW files and cutoffs of up to 260 eV on a coarser mesh, and by a remainder that is fitted to higher cutoffs in small cells, changes it by +0.16 eV. The numerical error is about ±0.06 eV, mostly from the basis."]}, "run_times": {"this_property": ["G₀W₀@r²SCAN quasiparticle energies with their ground state, 6 runs (5 atoms): from 4 s (2×2×2 k-mesh, 295 bands, 100 eV screening cutoff) to 19 s (2×2×2 k-mesh, 1,139 bands, 260 eV screening cutoff) on 4 vCPUs (AMD EPYC), summing to 53 s.", "r²SCAN single point with band energies (5 atoms, 108 k-points, bands at 14 k-points): 3 s on 4 vCPUs (AMD EPYC 9R45).", "r²SCAN+SOC single point with band energies (5 atoms, 108 k-points, with a search for the band edges over many further k-points): 8 s on 16 vCPUs (AMD EPYC).", "Together these used 5.9 vCPU-minutes."]}}